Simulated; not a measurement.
{"formula": "YCoC2", "space_group": "Cc", "property": "magnetic moments under pressure", "method": {"name": "r²SCAN, from cells of slightly less and more volume with the shape and atoms relaxed, at 0 K", "program": "dft", "known_error": "In our tests of r²SCAN on three strongly magnetic metals, the net moment's fall with pressure was within 12% of the measured one in two of them, but three times too small in YFe₂, and in 29 crystals whose d ln m/d ln V was 1 or more, another meta-GGA found no magnetic order in half, and typically differed by a factor of two in the rest."}, "caution": "The crystal's structure or ground state is in some doubt; see the notes after the results.", "values": {"log_moment_slope_with_log_volume": 4.8, "hydrostatic_bulk_modulus_GPa": 180}, "structure": {"cell": {"a": 5.169, "b": 5.178, "c": 7.283, "beta": 100.75}, "sites": [["Y", "4a", 0, 0.0682, 0], ["Co", "4a", 0.056, 0.4314, 0.6951], ["C", "4a", 0.3262, 0.1835, 0.7745], ["C", "4a", 0.4826, 0.0745, 0.9297]], "relaxed_in": "r²SCAN", "starting_structure": "a calculated one from the Alexandria database"}, "ground_state": {"method": "r²SCAN", "program": "dft", "energy_above_hull_meV_per_atom": 0, "magnetic_order": "antiferromagnetic", "kind_of_order_is_decided_in_this_method": false}, "notes_on_the_results": {"notes": ["With 2% less and more volume (steps of 0.02 in ln V), and the shape and atoms relaxed, in the same magnetic order, the pressure changes by +3.77 and −3.45 GPa, which is a bulk modulus of 180 GPa. Each 1% of volume changes a by 0.38%, b by 0.39% and c by 0.24%, and the angles too.", "The integral of the spin density's size, which is 0.11 μB per atom, changes by −9.61% when squeezed and by +9.58% when stretched, so d ln m/d ln V is 4.80.", "The remaining notes are on the crystal's structure and ground state.", "The magnetic order is undecided, since the lowest states are too close to rank with confidence. DFT often gives a metal weak moments that the real one lacks, so this one's may not be real."]}, "run_times": {"this_property": ["r²SCAN relaxation in a fixed cell, 7 runs (16 atoms, 450 k-points, spin-polarised): from 45 s (2 steps) to 1.9 min (4 steps) on 16 vCPUs (Intel Xeon), summing to 9.3 min."]}}